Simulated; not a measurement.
{"formula": "CoNi5Pt2", "space_group": "I4/mmm", "property": "relaxed structure and formation energy", "method": {"name": "r²SCAN", "program": "dft", "known_error": "On magnetic metals in our tests, it missed measured formation enthalpies by 0.08 eV per atom and volumes by 2% on average. Its competing phases and elements may have used any of our builds. Put on one zero, their energies agreed within 0.13 meV per atom in nine of ten, but about one magnetic run in fifty ended in another state."}, "notes": ["A learned potential took the relaxation's first steps, and DFT finished it. No distortion of lower symmetry was looked for, except any that an order of spins or orbitals brings, so the crystal may be unstable against one.", "The values with spin–orbit coupling rest on a further run, with no atom moved and the spins started along c. All the others leave it out.", "The hull is built from a list of measured and predicted phases of these elements, in the same method. Most of those were relaxed by a learned potential and then loosely by DFT, which in a few left the potential's cell as it was.", "In our tests the cohesive energies of 22 transition metals missed by 0.4 eV per atom on average, and a compound carries its elements' errors in proportion.", "The states at the Fermi level are averaged over about 0.1 eV.", "A label such as Ni1 counts that element's sites, in the structure's order.", "The formation energy is relative to ferromagnetic fcc Co (lower in r²SCAN than its usual form), ferromagnetic fcc Ni and fcc Pt.", "Our list of phases has no other structure of this formula, so none was compared.", "r²SCAN puts the magnetic metals Cr, Fe and Co too low in energy beside many of their compounds, so one that has been made can seem unstable, most of all where that element is among its competing phases. In our tests, the formation energies of CoSb, Co₂P, Zr₂Co, HfCo₂, FeGe, FeSi and Cr₃Si lay about 0.1 to 0.2 eV per atom above measured ones, but those of Pt's alloys with Cr or Fe (CrPt₃, FePt, FePt₃ and Fe₃Pt) lay about as far below.", "r²SCAN can give a metal moments that are too large, or that the real one lacks, and can choose the wrong order."], "values": {"formation_energy_eV_per_atom": -0.039, "energy_above_hull_meV_per_atom": 57, "cohesive_energy_eV_per_atom": 4.96, "band_gap_eV": 0.0, "states_at_fermi_level_per_eV_per_atom": 1.03, "unenhanced_sommerfeld_coefficient_mJ_per_K2_per_mol_of_atoms": 2.44, "density_g_per_cm3": 12.92, "volume_Å3_per_atom": 11.93, "magnetic_order": "ferromagnetic", "kind_of_order_is_decided_in_this_method": true, "net_moment_μB_per_formula_unit": 6.3, "formation_energy_with_spin_orbit_eV_per_atom": -0.036, "band_gap_with_spin_orbit_eV": 0.0, "states_at_fermi_level_with_spin_orbit_per_eV_per_atom": 1.04, "dimensions_of_bonding": 3, "is_polar": false, "nearest_neighbours_Å": {"Co–Ni": 2.44, "Ni–Ni": 2.44, "Ni–Pt": 2.63}, "neighbours": {"Co": "12 Ni (8 at 2.44 and 4 at 2.65 Å) [cuboctahedron]", "Ni1": "8 Ni at 2.44 Å and 4 Co at 2.65 Å [cuboctahedron]", "Ni2": "2 Co at 2.44 Å, 6 Ni (2 at 2.44 and 4 at 2.65 Å) and 4 Pt at 2.63 Å [cuboctahedron]", "Pt": "8 Ni at 2.63 Å and 4 Pt at 2.65 Å [cuboctahedron]"}, "shortest_distances_of_other_pairs_Å": {"Co–Pt": 3.41, "Co–Co": 3.74}, "lowest_mixture_of_other_formulas": [{"formula": "Ni3Pt", "space_group": "Pm-3m", "share_of_atoms": 0.75, "formation_energy_eV_per_atom": -0.09, "structure_is_from": "the Materials Project"}, {"formula": "Co2NiPt", "space_group": "Cmcm", "share_of_atoms": 0.25, "formation_energy_eV_per_atom": -0.117, "structure_is_from": "our own calculations"}], "energy_above_that_mixture_meV_per_atom": 57}, "structure": {"cell": {"a": 3.745, "c": 13.607}, "sites": [["Co", "2a", 0, 0, 0], ["Ni", "2b", 0, 0, 0.5], ["Ni", "8g", 0, 0.5, 0.1145], ["Pt", "4e", 0, 0, 0.2503]], "relaxed_in": "r²SCAN", "before_relaxation": {"source": "a calculated one from the Alexandria database", "space_group": "I4/mmm", "cell": {"a": 3.735, "c": 14.082}, "sites": [["Co", "2a", 0, 0, 0], ["Ni", "2b", 0, 0, 0.5], ["Ni", "8g", 0, 0.5, 0.1154], ["Pt", "4e", 0, 0, 0.2512]]}}, "run_times": {"relaxation_and_ground_state": ["The learned potential PET-OMat, first guess at the structure, which DFT may not use (8 atoms): 10 s on 4 vCPUs (Intel Xeon).", "r²SCAN single point, 16 runs: from 13 s (8 atoms, 400 k-points, light settings) to 77 s (16 atoms, 196 k-points, spin-polarised, light settings) on 4 vCPUs, summing to 8.7 min.", "r²SCAN single point, 7 runs (spin-polarised): from 22 s (16 atoms, 512 k-points) to 77 s (32 atoms, 128 k-points, light settings) on 16 vCPUs, summing to 4.7 min.", "r²SCAN relaxation, 7 runs (spin-polarised): from 13 s (8 atoms, 400 k-points, 5 steps) to 1.8 min (16 atoms, 480 k-points, 5 steps) on 16 vCPUs, summing to 5.1 min.", "r²SCAN single point, 5 runs (16 atoms, 200 k-points, spin-polarised, light settings): 44 s to 5.7 min each on 16 vCPUs, summing to 13 min.", "r²SCAN single point with band energies (8 atoms, 1,024 k-points, bands at 223 k-points, spin-polarised): 40 s on 16 vCPUs (Intel Xeon).", "r²SCAN single point with density of states (8 atoms, 243 k-points, 1,944-point k-mesh for the density of states, spin-polarised): 24 s on 16 vCPUs (Intel Xeon).", "r²SCAN+SOC single point with density of states (8 atoms, 243 k-points, 1,944-point k-mesh for the density of states): 65 s on 16 vCPUs (Intel Xeon).", "Together these used 7.3 vCPU-hours."]}}